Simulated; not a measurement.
{"formula": "ZnAl2S4", "space_group": "P-42m", "property": "electric field gradients and quadrupole couplings", "method": {"name": "r²SCAN", "program": "dft", "known_error": "In our tests on 74 crystals, 83 quadrupole couplings of various elements lay typically 10% from the measured ones, and within 25% four times in five, though small ones can be far off."}, "notes": ["The gradients are for atoms at rest. Vzz is the tensor's principal value of largest size. A coupling is the size of eQVzz/h, for the isotope's tabulated quadrupole moment Q (Stone, IAEA, INDC(NDS)-0833, 2021).", "The remaining notes are on the crystal's structure and ground state.", "The gap in r²SCAN is typically 20 to 30% too narrow, by our tests."], "values": {"sites": {"Zn": {"Vzz_1e21_V_per_m2": -1.61, "asymmetry": 0.0, "isotope": "67Zn", "quadrupole_coupling_size_MHz": 4.74, "highest_NQR_line_MHz": 1.42}, "Al": {"Vzz_1e21_V_per_m2": 0.35, "asymmetry": 0.17, "Vzz_axis": "along c", "isotope": "27Al", "quadrupole_coupling_size_MHz": 1.23, "highest_NQR_line_MHz": 0.365}, "S": {"Vzz_1e21_V_per_m2": -8.12, "asymmetry": 0.21, "isotope": "33S", "quadrupole_coupling_size_MHz": 13.6, "highest_NQR_line_MHz": 6.87}}}, "structure": {"cell": {"a": 5.178, "c": 5.374}, "sites": [["Zn", "1a", 0, 0, 0], ["Al", "2f", 0.5, 0, 0.5], ["S", "4n", 0.2607, 0.2607, 0.2507]], "relaxed_in": "r²SCAN", "starting_structure": "a calculated one from the Alexandria database"}, "ground_state": {"method": "r²SCAN", "program": "dft", "energy_above_hull_meV_per_atom": 16, "magnetic_order": "none"}, "notes_on_the_results": {"notes": ["By Löwdin's projections, Al's p orbital along the axis of Vzz holds 0.53 electrons, and the two across it 0.54 each on average. These counts move charge from anions to cations, so they compare only between sites with like neighbours, and to about 0.03 electron. In our tests an imbalance of under 0.2 electron followed the gradient poorly.", "The remaining notes are on the crystal's structure and ground state.", "The crystal lies 16 meV per atom above another structure of this formula, a measured one (COD 2310489) in space group Fd-3m."]}, "run_times": {"this_property": ["r²SCAN single point with electric field gradients (7 atoms, 250 k-points): 15 s on 4 vCPUs (Intel Xeon).", "r²SCAN single point (7 atoms, 250 k-points): 15 s on 4 vCPUs (Intel Xeon).", "Together these used 2.0 vCPU-minutes."]}}